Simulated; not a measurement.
{"formula": "La2MgRh4As3", "space_group": "P-4m2", "property": "relaxed structure and formation energy", "method": {"name": "r²SCAN", "program": "dft", "known_error": "On compounds other than oxides and halides in our tests, it missed measured formation enthalpies by 0.06 eV per atom and volumes by 1.6% on average. Its competing phases and elements may have used any of our builds. Put on one zero, their energies agreed within 0.13 meV per atom in nine of ten, but about one magnetic run in fifty ended in another state."}, "notes": ["A learned potential took the relaxation's first steps, and DFT finished it. No distortion of lower symmetry was looked for, except any that an order of spins or orbitals brings, so the crystal may be unstable against one.", "The hull is built from a list of measured and predicted phases of these elements, in the same method. Most of those were relaxed by a learned potential and then loosely by DFT, which in a few left the potential's cell as it was.", "In our tests the cohesive energies of 22 transition metals missed by 0.4 eV per atom on average, and a compound carries its elements' errors in proportion.", "The states at the Fermi level are averaged over about 0.1 eV.", "A label such as Rh1 counts that element's sites, in the structure's order.", "Our list of phases has no other structure of this formula, so none was compared."], "values": {"formation_energy_eV_per_atom": -1.008, "energy_above_hull_meV_per_atom": 41, "cohesive_energy_eV_per_atom": 5.0, "band_gap_eV": 0.0, "states_at_fermi_level_per_eV_per_atom": 0.43, "unenhanced_sommerfeld_coefficient_mJ_per_K2_per_mol_of_atoms": 1.01, "density_g_per_cm3": 8.35, "volume_Å3_per_atom": 18.65, "magnetic_order": "none", "dimensions_of_bonding": 3, "is_polar": false, "nearest_neighbours_Å": {"Rh–As": 2.43, "Mg–Rh": 2.61, "La–Rh": 3.15}, "neighbours": {"La": "8 Rh (4 at 3.15 and 4 at 3.39 Å), 6 As (4 at 3.20 and 2 at 3.43 Å) and 2 Mg at 3.43 Å [LaAs₆ trigonal prism; 1 more As at 4.09 Å]", "Mg": "4 Rh at 2.61 Å, 4 As at 2.93 Å and 4 La at 3.43 Å", "Rh1 and Rh2": "4 As at 2.51 Å, 4 Rh at 2.93 Å and 4 La at 3.39 Å [RhAs₄ tetrahedron]", "Rh3": "3 As (1 at 2.43 and 2 at 2.61 Å), 2 Mg at 2.61 Å and 4 La at 3.15 Å", "As1": "4 Rh at 2.61 Å, 4 Mg at 2.93 Å and 4 La at 3.43 Å [distorted AsRh₄Mg₄La₄ cuboctahedron]", "As2": "5 Rh (1 at 2.43 and 4 at 2.51 Å) and 4 La at 3.20 Å"}, "lowest_mixture_of_other_formulas": [{"formula": "LaRh3As2", "space_group": "C2/m", "share_of_atoms": 0.48, "formation_energy_eV_per_atom": -0.96, "structure_is_from": "Alexandria"}, {"formula": "Mg5Rh6As", "space_group": "Immm", "share_of_atoms": 0.24, "formation_energy_eV_per_atom": -0.583, "structure_is_from": "Alexandria"}, {"formula": "LaAs", "space_group": "Fm-3m", "share_of_atoms": 0.16, "formation_energy_eV_per_atom": -1.838, "structure_is_from": "the Materials Project"}, {"formula": "LaRhAs", "space_group": "I4_1md", "share_of_atoms": 0.12, "formation_energy_eV_per_atom": -1.285, "structure_is_from": "the Materials Project"}], "energy_above_that_mixture_meV_per_atom": 41}, "structure": {"cell": {"a": 4.149, "c": 10.834}, "sites": [["La", "2g", 0, 0.5, 0.2526], ["Mg", "1a", 0, 0, 0], ["Rh", "1c", 0.5, 0.5, 0.5], ["Rh", "1d", 0, 0, 0.5], ["Rh", "2g", 0, 0.5, 0.8541], ["As", "1b", 0.5, 0.5, 0], ["As", "2g", 0, 0.5, 0.63]], "relaxed_in": "r²SCAN", "before_relaxation": {"source": "a calculated one from the Alexandria database", "space_group": "P-4m2", "cell": {"a": 4.161, "c": 10.965}, "sites": [["La", "2g", 0, 0.5, 0.2527], ["Mg", "1a", 0, 0, 0], ["Rh", "1c", 0.5, 0.5, 0.5], ["Rh", "1d", 0, 0, 0.5], ["Rh", "2g", 0, 0.5, 0.8526], ["As", "1b", 0.5, 0.5, 0], ["As", "2g", 0, 0.5, 0.6302]]}}, "notes_on_the_results": {"notes": ["Through its 6 As, La shares faces with 2 La, edges with 2 La, 2 Mg and 9 Rh, and corners with 8 La (La–As–La 129 to 133°), 4 Mg and 10 Rh. Through its 4 As, Mg shares edges with 4 La, 4 Mg and 4 Rh, and corners with 8 La, 4 Mg (Mg–As–Mg 180°) and 8 Rh. Through their 4 As, Rh1 and Rh2 each share edges with 4 La and 4 Rh, and corners with 8 La and 8 Rh (Rh–As–Rh 112 to 124°). Through its 3 As, Rh3 shares edges with 5 La and 2 Mg, and corners with 2 La, 4 Mg and 10 Rh (Rh–As–Rh 105 to 124°).", "The formation energy is relative to double hcp La, hcp Mg, fcc Rh and black As (not its usual form).", "No lower state came from starting with parallel or opposed spins."]}, "run_times": {"relaxation_and_ground_state": ["The learned potential PET-MAD, first guess at the structure, which DFT may not use (10 atoms): 16 s on 4 vCPUs (AMD EPYC).", "r²SCAN single point, 9 runs (10 atoms): from 13 s (196 k-points, light settings) to 33 s (196 k-points, spin-polarised, light settings) on 4 vCPUs, summing to 3.4 min.", "r²SCAN single point, 3 runs (20 atoms, spin-polarised, light settings): from 12 s (98 k-points) to 31 s (128 k-points) on 16 vCPUs (AMD EPYC), summing to 68 s.", "r²SCAN relaxation (10 atoms, 196 k-points, 7 steps): 56 s on 4 vCPUs (Intel Xeon).", "r²SCAN relaxation (10 atoms, 486 k-points, 6 steps): 18 s on 16 vCPUs (AMD EPYC).", "r²SCAN single point with band energies (10 atoms, 256 k-points, bands at 126 k-points): 13 s on 16 vCPUs (AMD EPYC).", "Together these used 45 vCPU-minutes."]}}